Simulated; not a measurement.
{"film": "RuAl", "face": "RuAl(100)", "precursor": "Ru3(CO)12", "co_reactants": ["Al(CH3CH(CH2)CH3)3"], "abbreviations": {"CH3CH(CH2)CH3": "isobutyl, C4H9"}, "about": "A calculated cycle of thermal atomic layer deposition (ALD), in growth on one face of the film itself, so it says nothing of nucleation on another material. Its values are calculated, and use a measurement only where they say so. The precursor and the process may never have been tried, and volatility wasn't calculated. * marks an adsorbed species, (g) a gas and (s) a solid. Formulas show which atoms are joined, and no multiple bonds.", "caveat": "In rev-vdW-DF2's tests of this slab with Cl, CO and an adatom, a finer k-mesh than the energies' moved an energy of adsorption by up to 0.02 eV (0.9%), a wider cell (where the site was the same) by 0.02 eV (0.9%), and more held layers by 0.02 eV (1.2%), where the percentages are of those energies' mean size.", "series": ["Thermal ALD on RuAl(100) with Al(CH3CH(CH2)CH3)3, in which the metal's precursor changes", "Thermal ALD on RuAl(100) from Ru3(CO)12, in which the co-reactant changes", "Thermal ALD from Ru3(CO)12 and Al(CH3CH(CH2)CH3)3, in which the film or its face changes"], "conditions": "Ru3(CO)12 at 10 Pa for 2 s, then Al(CH3CH(CH2)CH3)3 at 100 Pa for 10 s, each followed by 5 s in vacuum. Single Ru(CO)4 units are in equilibrium with larger molecules, which are taken to land as such units with no barrier.", "method": {"slab": "The slab was cut from the crystal at rev-vdW-DF2's lattice (a = 2.993 Å), and is 8.8 Å thick, with its lowest 57% of atoms held and Al outermost. In rev-vdW-DF2 it had the lowest surface energy of 8 endings of 5 low-index faces that aren't polar, each in its smallest cell, at chemical potentials midway between those of the film's equilibria with its two neighbouring solids.", "dft": "Plane-wave PAW DFT in our DFT code. Each adsorbed fragment and each step was calculated alone on a slab about 11 to 14 Å wide. Learned potentials proposed poses and paths, and rev-vdW-DF2 gave the structures and the adsorbates' harmonic vibrations. r²SCAN+rVV10, optB88-vdW and RPBE are single points on those. optB88-vdW is close kin to rev-vdW-DF2, so their agreement shows little. RPBE has no dispersion, and can leave a molecule unbound on those structures, which acts as a false barrier to its landing, so its kinetics means little for bulky precursors.", "network": "The steps were listed by rule: the loss of each ligand, the scissions of small fragments, chosen transfers of H and of ligands, and the ways to volatile products. A step outside that list may be faster. A metal complex or silane that any of our cycles doses is taken only in the pose in which it lands, even where a step makes it on the face. Some have a form that is lower by 0.2 to about 2 eV, so such a step can be far too slow. A larger ligand breaks down only by the one or two routes that a rough search with the learned potential PET-MAD found easiest, and takes H in one order. That choice matters: for one Ru precursor, adding other cycles' carbon fragments cut the growth 7 to 600 times, and the precursor's own deposition thousands of times. The co-reactant by itself runs on all this cycle's steps, which depend on the precursor's ligands, so its own deposit, and whether growth counts as self-limited, can differ greatly between cycles on one face.", "rates": "Harmonic transition-state theory, on the adsorbates' own modes less a saddle's lowest, with those under 50 cm⁻¹ raised to that, and ideal gases with their full entropy. There's no tunnelling, and equivalent paths count once. Diffusion and a molecule's landing in its adsorbed state are assumed to have no barrier. An atom joins or leaves a solid, with no barrier, as a bare adatom. On a flat face a lone one usually lies well above the solid, so the last ligand may leave more easily at a real step or island. A metal atom can also do so with one of the face's O, as at a kink, and in a further run with one halogen. Either can give etching, which may or may not be real. Where DFT's layers of a compound film's own elements, or of Al or Zn, gather into islands, atoms also pass straight between those and the solids, which can speed etching as well as growth, though a step's values are a lone adatom's. Other atoms first have to leave theirs.", "simulation": "Our own mean-field rate equations, with 15 sites a nm² and nothing fitted to measurements, ran from the clean face for up to 100 cycles. Residues can go on building up for thousands, so even a growth that isn't marked as still changing may later fall, or stop. By-products never return, one with a metal, Si or B but no C or H leaves no faster than its vapour pressure in that functional allows (where it isn't also a reactant, and the calculated solids and 100 Pa of O2 can make it up; RPBE's is often many powers of ten above the others', and can give false etching), and the face keeps its structure. In a cycle, residues stay on top and block the face, and a solid that their chemical potentials favour is only noted. The precursor was also run by itself, on the steps that all its cycles on this face share, and once more with its metal's carbides, nitrides, oxides and phosphides free to grow and one atomic layer of the film within reach. Any carbon of its own can also become graphite, with no barrier, in a third such run, and in no other. In those three its own O, and its N except on a nitride, are crowded as its other fragments are. No other solid has a surface of its own, so the model can miss the growth of an oxide that ends a real window. The cycles ended sooner only where they repeated exactly, or were very slow to integrate. Any others are marked as still changing if their deposit varied by over 5% plus 0.005 atoms a nm² in the last 30, unless they swing. A swing's mean can depend on the time steps. The metal and each calculated compound of the film's two elements can grow, with no barrier to nucleation or to mixing, though a bare metal atom reaches a compound only through its pure solid, and one atomic layer of the earlier film can react in each cycle, or in the whole of a reactant's run by itself. Many windows rest on that depth. Bare foreign adatoms that are under 1e-20 a site name no solid, unless the face also holds islands of them, or bare carbon chains.", "crowding": "A fragment's binding weakens as in DFT's layers of it, or of one with the same two or more atoms other than H, and steeply beyond the densest, which a small cell can make too sharp for a large ligand. Any other, and NH3, is raised by the layer's spreading pressure times its van der Waals footprint, and if it's volatile by at most its binding. Any attraction in DFT's layers is left out, unless single atoms gather into islands. A gas with a calculated vapour pressure counts as volatile above 1e-4 Pa, a sharp switch that can itself start or stop the growth. Only this cycle's own layers lend their curves, so another cycle on this face may crowd the same fragment differently. A molecule that may lie on top of the layer takes almost no room, so one that evaporates slowly can pile up past a layer. A metal complex's saddle is raised as its reactants are, and any other by the mean of its two sides. There are no hydrogen bonds between unlike species, so NH3 and H2O are hindered too much. In 5678 of our rev-vdW-DF2 calculations of a fragment or a saddle in a layer of another, made after this rule was chosen, the mean rise was 0.52 eV, and 0.80 eV by this rule, whose mean error was 0.50 eV (77% of the rises' mean size). 40% of those layers were of O, CO, Cl or F, and 75% on pure metals. A full layer can jam, since a step's products need their whole size in it, which can give a false lack of growth. Growth can be very sensitive to those sizes: making one residue 7% smaller cut one cycle's a hundredfold, and giving fragments that differ only in H their own sizes, in place of one, moved some onsets by over 200 K, in several functionals alike. The model also assumes that H crowds only H, that bare metal atoms crowd only each other, that a co-reactant's own O, N, halogen, Si, B, Al or Zn species crowd only each other (but for O beside a halide or oxide precursor), and that all the rest crowd each other. In DFT's layers those groups do crowd each other. The assumption stands in for a real layer's defects and for reactions on top of it, so the groups' amounts can add up to more than a real face holds. One further run has a single group. Where a layer was calculated in two cells, and its lone fragment binds more strongly in the wider one than in the narrower, that gain is left out, as is any smaller repulsion."}, "checks_against_measurements": ["This model missed our pass mark against published processes (70% of each outcome right, and temperatures within 50 K, better than guessing their median and 75% in order). So did an earlier version, whose cases guided its changes. It ran at its own doses, on flat faces, and is fitted to no case, but wasn't built blind to any. Growth counted, self-limited or not, at any temperature that the paper tried, unless one foreign solid stayed favoured. The figures are rev-vdW-DF2's. Its new cases are too few for a pass. Of 6 processes that grew the metal, it grew it in 3, but all of those are just old cases with one more dose. In 6 that grew an oxide or a nitride, it grew no metal, but nothing else either. For 7 precursors, its temperatures of decomposition were a mean 219 K from the published ones (42% of the absolute temperature; +162 K with its sign), or 120 K (23%; +40 K) if their carbon can become graphite, against 85 K for guessing their median. Many of the published ones are only upper bounds, and one is disputed. On the old cases, which are no test of the changes, it grew the metal in 19 of the 24 that did (RPBE in 4, and rev-vdW-DF2 in 2 if every adsorbate crowds every other), and wrongly in 3 of the 11 that didn't. It was off by 78 K (16%; +58 K) in 18 lowest reported temperatures of growth, against 47 K for guessing, and by 267 K (50%; +255 K) in 8 of decomposition, or 126 K (24%; +37 K) with graphite, against 86 K. Temperatures outside 50 to 650 °C count as those ends, and without graphite 9 of the 15 precursors didn't decompose below 650 °C. Most of the processes that grew the metal burn the ligands of Ru, Rh or Ir, and none confirms the model's growth from a chloride, or of a silicide or an aluminide.", "Against the tabulated enthalpies of 26 whole reactions of 12 precursors (halides, carbonyls and RuO₄), for each molecule of precursor, the mean absolute error was 1.57 eV (47% of the mean size) in rev-vdW-DF2, 1.59 (47%) in r²SCAN+rVV10, 1.94 (57%) in optB88-vdW and 1.76 (52%) in RPBE. Every one was too far uphill in every method, so the methods' spread doesn't show this error. VASP repeated three of them in all but RPBE, and was a further 0.05 to 0.36 eV uphill (2% to 13% of the error). In rev-vdW-DF2, 93 differences between them of over 0.3 eV (5.1 on average) were 15% off, and 95% had the right sign. So rev-vdW-DF2 missed our pass mark (0.5 eV and 15%). For 3 that burn two precursors' ligands, the mean absolute error was 5.53 eV (8.9% of the mean size) in rev-vdW-DF2, 4.46 (7.1%) in r²SCAN+rVV10, 5.67 (9.1%) in optB88-vdW and 4.88 (7.8%) in RPBE. So rev-vdW-DF2 missed our pass mark (the same).", "Against 15 barriers of small molecules on Ru, Rh, Ir and NiAl, derived from measurements (three are those of functionals that match molecular beams, one of them RPBE), the mean absolute error was 0.41 eV (46% of the mean size) in rev-vdW-DF2, 0.50 (55%) in r²SCAN+rVV10, 0.35 (39%) in optB88-vdW and 0.16 (18%) in RPBE. On average rev-vdW-DF2 put the 7 from the gas 0.56 eV (77%) too low, the 5 splittings on the surface 0.29 eV (31%) too low and the 3 recombinations 0.28 eV (22%) too high. In rev-vdW-DF2, 29 differences between them of over 0.2 eV (0.87 on average) were 58% off, and 86% had the right sign. So rev-vdW-DF2 missed our pass mark (0.2 eV and 25%, with differences under 50% off and 85% right in sign). RPBE met it. Trends between faces are barely tested. No measured case had a halogen, a precursor or a large ligand, or was on Mo or a silicide.", "Against 9 binding energies of H, O and small molecules on Ru, Rh and Ir, derived from measurements, the mean absolute error was 0.33 eV (29% of the mean size) in rev-vdW-DF2, 0.49 (43%) in r²SCAN+rVV10, 0.33 (29%) in optB88-vdW and 0.29 (25%) in RPBE. In rev-vdW-DF2, all of them were too strong. RPBE's error is mostly that of NH₃ and two alkanes, which it binds too weakly or not at all. In rev-vdW-DF2, 7 differences between them of over 0.2 eV (0.61 on average) were 25% off, and 100% had the right sign. So rev-vdW-DF2 missed our pass mark (0.2 eV and 25%, with differences under 50% off and 85% right in sign). Trends between faces are barely tested. No measured case had a halogen, a precursor or a large ligand, or was on Mo or a compound."], "this_network": {"fragments": 59, "steps": {"with a saddle": 81, "with no saddle on their lowest proposed path": 1}, "layers": 13}, "how_steps_are_given": "Each functional's list is the reaction energy and the barrier (electronic, in eV), and log10 of the rate constant per second at 200, 300 and 400 °C. All are for the bare face, and count from reactants that lie apart, so crowding changes them. A rate is the constant times each reactant's coverage, and a landing's is for one site at its dose's pressure. The bonds and the prefactor are rev-vdW-DF2's, and the prefactor goes with the electronic barrier at 300 °C. The lists of fastest steps rank only scissions, chosen transfers and desorption, and not additions or most other reverse steps, which may be faster.", "cycle": {"simulation": "rev-vdW-DF2's at 400 °C", "outcome": "unlimited growth, off the film's composition, with solid C favoured; the co-reactant by itself, from the clean face, goes on depositing its own metal", "its last cycle's balance for each Ru atom, to two figures, without traces but with side reactions, which an endless supply of gas can make huge": "4.6e+06 Al(CH3CH(CH2)CH3)3(g) + 0.99 Ru(CO)4(g) → 0.1 Ru4Al13(s) + 0.57 RuAl6(s) + 4.6e+06 Al(s) + 5200 CH3CH(CH3)CH3(g) + 1.4e+07 CH3C(CH2)CH3(g) + 0.066 CH3OH(g) + 3.8 CO(g) + 6.9e+06 H2(g) + 0.14 CH4(g) + 0.15 H2O(g)", "route": "One closed route along that cycle's net flows, for one unit of RuAl6. Others run beside it, so its net reaction needn't be the balance.", "net": {"reaction": "6 Al(CH3CH(CH2)CH3)3(g) + Ru(CO)4(g) → RuAl6(s) + 9 CH3CH(CH3)CH3(g) + 9 CH3C(CH2)CH3(g) + 4 CO(g)", "electronic energy, and free energy at 200, 300 and 400 °C with each gas at 1 bar, in eV": {"rev-vdW-DF2": [-0.38, -11.54, -13.72, -15.86], "r²SCAN+rVV10": [-0.25, -11.41, -13.59, -15.73], "optB88-vdW": [0.67, -10.49, -12.67, -14.81], "RPBE": [-3.7, -14.86, -17.04, -19.18]}, "agreement": "The functionals agree on the sign at 300 °C, where they differ by up to 4.37 eV, or 31% of its mean size.", "by_other_methods": {"about": "Enthalpy at 298 K, partly from measurement. The gases and the solid's free atoms are in each method, in Gaussians, with rev-vdW-DF2's vibrations. The atoms condense by their elements' measured enthalpies of sublimation (CRC Handbook, 2000), and a compound forms from its elements in rev-vdW-DF2. It has no spin–orbit coupling, whose lowering of a heavy atom would put deposition further downhill. No rate or simulation uses it. Against the tabulated enthalpies of 12 reductions of gaseous halides and oxides by H₂, the mean absolute error was 0.46 eV (20% of the mean size) in ωB97M-V, 0.55 (23%) in ωB97M(2) and 0.35 (15%) in CCSD(T). So ωB97M-V missed our pass mark (0.5 eV and 15%). On the 26 reactions by which the slabs' methods were checked, the mean absolute error was 0.72 eV (21% of the mean size) in ωB97M-V, 0.85 (25%) in ωB97M(2) and 0.32 (9.4%) in CCSD(T). On the 3 that burn ligands, the mean absolute error was 1.68 eV (2.7% of the mean size) in ωB97M-V, 1.68 (2.7%) in ωB97M(2) and 0.32 (2.1%) in CCSD(T) (on the 1 that gave a value). No scored case had Rh or Ir.", "enthalpy_at_25_°C_eV": {"CCSD(T)": -1.53, "ωB97M-V": -0.99, "ωB97M(2)": -0.64}}}, "doses": [{"dose": "Ru3(CO)12", "sum": "Ru(CO)4(g) → Ru(CO)2* + 2 CO(g)", "steps": [{"step": "Ru(CO)4(g) → Ru(CO)4*", "rev-vdW-DF2": [-3.08, 0.0, 0.7, 2.8, 3.7], "r²SCAN+rVV10": [-3.14, 0.0, -1.1, 1.3, 2.9], "optB88-vdW": [-3.11, 0.0, 0.6, 2.7, 3.7], "RPBE": [-1.97, 0.0, 3.7, 3.7, 3.7]}, {"step": "Ru(CO)4* → Ru(CO)3* + CO*", "rev-vdW-DF2": [-0.68, 0.03, 12.2, 12.2, 12.3], "r²SCAN+rVV10": [-0.74, 0.0, 12.5, 12.5, 12.5], "optB88-vdW": [-0.66, 0.03, 12.2, 12.2, 12.3], "RPBE": [-0.82, 0.03, 12.2, 12.2, 12.3], "bonds_at_the_saddle": "Ru–C 2.36 Å", "log10_prefactor": 12.5}, {"step": "Ru(CO)3* → Ru(CO)2* + CO*", "rev-vdW-DF2": [0.96, 1.55, -3.7, -0.9, 1.1], "r²SCAN+rVV10": [1.18, 1.76, -6.0, -2.8, -0.6], "optB88-vdW": [0.87, 1.52, -3.4, -0.7, 1.2], "RPBE": [0.83, 1.77, -6.1, -2.9, -0.6], "bonds_at_the_saddle": "Ru–C 3.48 Å", "log10_prefactor": 12.7}, {"step": "CO* → CO(g)", "times": "2", "rev-vdW-DF2": [0.86, 0.86, 6.8, 8.2, 9.2], "r²SCAN+rVV10": [0.86, 0.86, 6.7, 8.2, 9.1], "optB88-vdW": [0.88, 0.88, 6.6, 8.0, 9.0], "RPBE": [0.59, 0.59, 9.6, 10.5, 11.1], "log10_prefactor": 15.7}]}, {"dose": "Al(CH3CH(CH2)CH3)3", "sum": "6 Al(CH3CH(CH2)CH3)3(g) + Ru(CO)2* → RuAl6(s) + 9 CH3CH(CH3)CH3(g) + 9 CH3C(CH2)CH3(g) + 2 CO(g)", "steps": [{"step": "Al(CH3CH(CH2)CH3)3(g) → Al(CH3CH(CH2)CH3)3*", "times": "6", "rev-vdW-DF2": [-1.69, 0.0, 4.8, 4.7, 4.7], "r²SCAN+rVV10": [-1.83, 0.0, 4.8, 4.7, 4.7], "optB88-vdW": [-1.78, 0.0, 4.8, 4.7, 4.7], "RPBE": [0.21, 0.21, -4.2, -3.7, -3.3]}, {"step": "Al(CH3CH(CH2)CH3)3* → Al(CH3CH(CH2)CH3)2* + CH3CH(CH2)CH3*", "times": "6", "rev-vdW-DF2": [0.1, 0.71, 5.9, 7.3, 8.2], "r²SCAN+rVV10": [0.26, 1.01, 2.8, 4.7, 6.0], "optB88-vdW": [0.06, 0.62, 6.9, 8.1, 8.9], "RPBE": [-0.19, 0.34, 9.9, 10.5, 11.0], "bonds_at_the_saddle": "Al–C 3.27 Å", "log10_prefactor": 13.5}, {"step": "Al(CH3CH(CH2)CH3)2* → Al(CH3CH(CH2)CH3)* + CH3CH(CH2)CH3*", "times": "6", "rev-vdW-DF2": [0.31, 0.6, 6.8, 7.9, 8.7], "r²SCAN+rVV10": [0.58, 0.89, 3.7, 5.4, 6.5], "optB88-vdW": [0.34, 0.56, 7.3, 8.3, 9.0], "RPBE": [0.12, 0.57, 7.2, 8.2, 8.9], "bonds_at_the_saddle": "Al–C 3.29 Å", "log10_prefactor": 13.2}, {"step": "Al(CH3CH(CH2)CH3)* → Al* + CH3CH(CH2)CH3*", "times": "6", "rev-vdW-DF2": [-0.26, 0.13, 11.2, 11.4, 11.6], "r²SCAN+rVV10": [-0.08, 0.36, 8.8, 9.4, 9.8], "optB88-vdW": [-0.33, 0.05, 12.0, 12.1, 12.1], "RPBE": [-0.33, 0.23, 10.1, 10.5, 10.8], "bonds_at_the_saddle": "Al–C 3.20 Å", "log10_prefactor": 12.6}, {"step": "CH3CH(CH2)CH3* → CH3C(CH2)CH3* + H*", "times": "9", "rev-vdW-DF2": [0.45, 0.93, 4.1, 5.7, 6.8], "r²SCAN+rVV10": [0.73, 1.0, 3.4, 5.1, 6.3], "optB88-vdW": [0.37, 0.91, 4.3, 5.8, 6.9], "RPBE": [0.59, 0.98, 3.5, 5.2, 6.4], "bonds_at_the_saddle": "C–H 2.07 Å", "log10_prefactor": 13.8}, {"step": "CH3CH(CH2)CH3* + H* → CH3CH(CH3)CH3*", "times": "9", "rev-vdW-DF2": [-0.11, 1.35, -1.5, 1.0, 2.7], "r²SCAN+rVV10": [-0.34, 1.16, 0.5, 2.6, 4.2], "optB88-vdW": [-0.03, 1.51, -3.3, -0.5, 1.5], "RPBE": [-0.25, 1.49, -3.0, -0.3, 1.7], "bonds_at_the_saddle": "C–H 1.53 Å", "log10_prefactor": 12.8}, {"step": "CH3CH(CH3)CH3* → CH3CH(CH3)CH3(g)", "times": "9", "rev-vdW-DF2": [0.37, 0.37, 11.6, 12.1, 12.4], "r²SCAN+rVV10": [0.38, 0.38, 11.5, 12.0, 12.3], "optB88-vdW": [0.44, 0.44, 10.7, 11.4, 11.8], "RPBE": [-0.13, 0.0, 13.0, 13.1, 13.1], "log10_prefactor": 15.3}, {"step": "CH3C(CH2)CH3* → CH3C(CH2)CH3(g)", "times": "9", "rev-vdW-DF2": [0.82, 0.82, 8.7, 10.2, 11.2], "r²SCAN+rVV10": [0.66, 0.66, 10.5, 11.6, 12.4], "optB88-vdW": [0.92, 0.92, 7.6, 9.3, 10.5], "RPBE": [0.01, 0.01, 13.0, 13.1, 13.1], "log10_prefactor": 17.4}, {"step": "Ru(CO)2* → Ru(CO)* + CO*", "rev-vdW-DF2": [1.45, 2.0, -8.7, -5.1, -2.5], "r²SCAN+rVV10": [1.65, 2.22, -11.1, -7.0, -4.2], "optB88-vdW": [1.36, 1.98, -8.6, -5.0, -2.4], "RPBE": [1.35, 2.21, -11.0, -7.0, -4.1], "bonds_at_the_saddle": "Ru–C 3.40 Å", "log10_prefactor": 12.5}, {"step": "Ru(CO)* → Ru* + CO*", "rev-vdW-DF2": [1.42, 1.91, -8.1, -4.6, -2.2], "r²SCAN+rVV10": [1.49, 1.99, -9.0, -5.4, -2.8], "optB88-vdW": [1.35, 1.91, -8.1, -4.6, -2.2], "RPBE": [1.37, 2.17, -10.9, -7.0, -4.2], "bonds_at_the_saddle": "Ru–C 3.42 Å", "log10_prefactor": 12.2}, {"step": "CO* → CO(g)", "times": "2", "values": "as above"}, {"step": "Ru* → Ru(s)", "reaction_energy_eV": {"rev-vdW-DF2": -1.54, "r²SCAN+rVV10": -1.83, "optB88-vdW": -1.37, "RPBE": -1.11}}, {"step": "1/6 Ru(s) + Al* → 1/6 RuAl6(s)", "times": "6", "reaction_energy_eV": {"rev-vdW-DF2": -1.14, "r²SCAN+rVV10": -1.45, "optB88-vdW": -1.07, "RPBE": -1.1}}]}]}, "competing_reactions": {"fastest_steps_of_each_reactant_and_ligand": {"Ru(CO)4*": [{"step": "Ru(CO)4* → Ru(CO)3* + CO*", "values": "as above"}, {"step": "Ru(CO)4* → Ru(CO)4(g)", "rev-vdW-DF2": [3.08, 3.08, -14.6, -9.0, -5.1], "r²SCAN+rVV10": [3.14, 3.14, -15.3, -9.6, -5.6], "optB88-vdW": [3.11, 3.11, -14.9, -9.3, -5.3], "RPBE": [1.97, 1.97, -2.8, 0.7, 3.1], "log10_prefactor": 18.0}], "Al(CH3CH(CH2)CH3)3*": [{"step": "Al(CH3CH(CH2)CH3)3* → Al(CH3CH(CH2)CH3)2* + CH3CH(CH2)CH3*", "values": "as above"}, {"step": "Al(CH3CH(CH2)CH3)3* → Al(CH3CH(CH2)CH3)3(g)", "rev-vdW-DF2": [1.69, 1.69, 1.8, 4.8, 6.9], "r²SCAN+rVV10": [1.83, 1.83, 0.3, 3.6, 5.9], "optB88-vdW": [1.78, 1.78, 0.9, 4.1, 6.3], "RPBE": [-0.21, 0.0, 13.0, 13.1, 13.1], "log10_prefactor": 19.7}], "CO*": [{"step": "CO* → CO(g)", "values": "as above"}, {"step": "CO* → C* + O*", "rev-vdW-DF2": [-0.47, 0.68, 4.5, 5.7, 6.5], "r²SCAN+rVV10": [-0.29, 0.87, 2.5, 4.0, 5.1], "optB88-vdW": [-0.59, 0.61, 5.3, 6.3, 7.0], "RPBE": [-0.27, 1.0, 1.1, 2.9, 4.1], "bonds_at_the_saddle": "C–O 2.13 Å", "log10_prefactor": 11.7}], "CH3CH(CH2)CH3*": [{"step": "CH3CH(CH2)CH3* → CH3C(CH2)CH3* + H*", "values": "as above"}]}, "the_precursor_alone": {"about": "One dose and purge of the precursor on the clean face at 400 °C, in rev-vdW-DF2's simulation.", "gases_given_off_less_taken_up_per_nm2": {"CO(g)": 7.5, "Ru(CO)4(g)": -3.6, "Ru3(CO)12(g)": -0.033}, "left_on_each_nm2": {"Ru(CO)2*": 3.6, "Ru(CO)*": 0.071}, "one_of_its_routes": "Ru(CO)4(g) → Ru(CO)2* + 2 CO(g)", "steps": [{"step": "Ru(CO)4(g) → Ru(CO)4*", "values": "as above"}, {"step": "Ru(CO)4* → Ru(CO)3* + CO*", "values": "as above"}, {"step": "Ru(CO)3* → Ru(CO)2* + CO*", "values": "as above"}, {"step": "CO* → CO(g)", "times": "2", "values": "as above"}]}, "by_thermodynamics": {"about": "Each reactant's most favourable overall reaction by itself or with the film, whatever its rate, among the calculated solids and this network's gases, by rev-vdW-DF2's free energy at 300 °C.", "Ru3(CO)12": {"reaction": "8 RuAl(s) + Ru3(CO)12(g) → 4 Al2O3(s) + 11 Ru(s) + 12 C(s)", "electronic energy, and free energy at 200, 300 and 400 °C with each gas at 1 bar, in eV": {"rev-vdW-DF2": [-36.63, -32.82, -32.06, -31.27], "r²SCAN+rVV10": [-39.01, -35.2, -34.44, -33.65], "optB88-vdW": [-38.18, -34.37, -33.61, -32.82], "RPBE": [-25.85, -22.04, -21.27, -20.48]}, "agreement": "The functionals agree on the sign at 300 °C, where they differ by up to 13.17 eV, or 43% of its mean size."}, "Al(CH3CH(CH2)CH3)3": {"reaction": "2 RuAl(s) + Al(CH3CH(CH2)CH3)3(g) → Ru2Al3(s) + 21/4 C(s) + 27/4 CH4(g)", "electronic energy, and free energy at 200, 300 and 400 °C with each gas at 1 bar, in eV": {"rev-vdW-DF2": [-3.47, -7.3, -8.0, -8.69], "r²SCAN+rVV10": [-3.66, -7.48, -8.19, -8.87], "optB88-vdW": [-3.37, -7.19, -7.9, -8.58], "RPBE": [-3.77, -7.59, -8.3, -8.98]}, "agreement": "The functionals agree on the sign at 300 °C, where they differ by up to 0.40 eV, or 5% of its mean size."}}, "decomposition_in_the_gas": {"method": "Single points in Gaussian bases in our DFT code, on PBE0-D3(BJ) structures, for the single steps that a search with the learned potential OrbMol-v2 found likeliest. Saddles have transition-state theory's rates, and bonds that break without one a ceiling, from rejoining at every collision. The rates are for 10 Pa of the vapour in 100 Pa of N2, and are forward ones alone, so less is lost where the products rejoin. Surfaces, chains and routes of several steps aren't counted, and can be far faster. Against 5 measured rates of silanes' and aluminium alkyls' eliminations at high pressure, the rates were off by a mean factor of 18.1 in ωB97M-V, 19.8 in PBE0-D3(BJ) and 86.0 in r²SCAN-D4. As free-energy barriers, in ωB97M-V, 8 differences between them of over 0.2 eV (0.68 on average) were 29% off, and 100% had the right sign. So ωB97M-V missed our pass mark (tenfold, with differences under 50% off and 85% right in sign). No transition metal's rate was checked, nor the slowing at low pressure. These rates aren't in the simulation.", "Ru3(CO)12": {"fastest_at_400_°C": "Ru(CO)4 → Ru(CO)3 + CO", "log10 of a ceiling on the calculated channels' forward rate per second at 200, 300 and 400 °C": {"ωB97M-V": [-1.8, 1.8, 3.9], "PBE0-D3(BJ)": [0.5, 3.7, 4.4], "r²SCAN-D4": [1.1, 4.1, 5.3], "ωB97M(2)": [-1.0, 2.4, 4.8]}, "notes_on_the_results": {"doubts": ["The splitting of Ru3(CO)12 isn't counted as decomposition. In ωB97M-V, under 0.1% of the formula units in 10 Pa are single Ru(CO)4 at 100 °C, and 94.7% at 400 °C. The total lacks their reactions with each other, and the oligomers' own channels, but for a neutral ligand's loss."]}}, "Al(CH3CH(CH2)CH3)3": {"fastest_at_400_°C": "Al(CH3CH(CH2)CH3)3 → AlH(CH3CH(CH2)CH3)2 + CH3C(CH2)CH3", "doubts": ["Some of these results are doubtful; see the notes after them."], "log10 of the calculated channels' forward rate per second at 200, 300 and 400 °C": {"ωB97M-V": [1.4, 3.6, 5.1], "PBE0-D3(BJ)": [2.2, 4.3, 5.7], "r²SCAN-D4": [3.6, 5.4, 6.4], "ωB97M(2)": [1.1, 3.3, 4.9], "CCSD(T)": [1.1, 3.3, 4.9]}, "notes_on_the_results": {"doubts": ["This molecule is one of the check's. At 140 °C and high pressure, ωB97M-V's rate for single molecules is 280 times too fast."]}}}}, "simulated_growth": {"about": "Simulated every 25 °C. Growth is the metal's atoms a nm² in the last cycle, and counts from 0.15. It's unlimited, as in chemical vapour deposition, if it's over 30 or if a dose of the precursor by itself still deposits over a quarter as much after 200 to 1,900 s of it, on the shared steps, which lack any traps or routes that this cycle's add. That deposit may then still be changing, by tenfold or more. What one reactant deposits otherwise is named at about that share, and etching is a net loss of the metal. Such rates assume an endless supply of gas. Self-limited growth needn't be saturated, since the cycle may clear the residues that stop a reactant by itself. A window is where growth is self-limited, the metal's share of the deposit is within 9 at.% of the film's, the precursor doesn't go on depositing with its residues, and no foreign solid is named. One is named only if it's favoured at the end of every dose (in unlimited growth, of the precursor's), among the elements and the incomplete set of compounds, nearly all binary, that were calculated. The face also has to hold over one atom a nm² of each of its foreign elements, even if only in whole ligands, so a solid may be favoured within a window too. Of several, the one that gains most for each of its atoms is named, though another may be more stable. All four functionals put every checked deposition from a halide, a carbonyl or RuO4 too far uphill, by about half of its enthalpy's mean size, so a lack of growth, or etching, may be false even where they agree.", "doubt": "Any metal from the precursor by itself grows at this compound face's rates, though it would soon cover the face, so such growth may be false. The precursor's carbon has no sink in the model's main runs, so any that stays shuts the face, and limits the growth by assumption. A lack of deposition by the precursor alone, or a window's upper end, is therefore no sign that it's stable. In the other limit, if its carbon can also become graphite with no barrier, which may be too easy, the precursor alone first goes on depositing at 425 °C in rev-vdW-DF2. Only bare C atoms and chains become graphite, so any other fragments can jam the face, and delay that by over 100 K.", "rev-vdW-DF2": {"outcomes": {"50 to 225 °C": "no growth of RuAl, with solid C favoured; the co-reactant by itself, from the clean face, goes on depositing its own metal", "250 to 300 °C": "no growth of RuAl, with solid Al2O3 favoured; the co-reactant by itself, from the clean face, goes on depositing its own metal", "325 to 350 °C": "no growth of RuAl, with solid C favoured; the co-reactant by itself, from the clean face, goes on depositing its own metal", "375 °C": "the cycles deposit an excess of the co-reactant's metal, with solid Al2O3 favoured; the co-reactant by itself, from the clean face, goes on depositing its own metal", "400 to 450 °C": "unlimited growth, off the film's composition, with solid C favoured; the co-reactant by itself, from the clean face, goes on depositing its own metal", "475 to 525 °C": "unlimited growth, off the film's composition, with solid Al2O3 favoured; the co-reactant by itself, from the clean face, goes on depositing its own metal", "550 to 650 °C": "unlimited growth, off the film's composition, with solid C favoured; the co-reactant by itself, from the clean face, goes on depositing its own metal"}, "°C": [100, 150, 200, 250, 300, 350, 400], "Ru in a cycle": [0, 0, 0, 0, 0, 0.0088, 0.17], "Al in a cycle": [0, 0, 0, 0, 0, 0, 800000], "Ru from the precursor alone, with no sink for its carbon": [0, 0, 0, 0, 0, 0, 0.056], "Ru from the precursor alone, if its residues can form solids, and its carbon graphite, with no barrier": [0, 0, 0, 0, 0, 0, 0.056], "atoms from Al(CH3CH(CH2)CH3)3 alone, in one dose after a long exposure of the clean face": [26, 740, 12000, 110000, 710000, 3500000, 6800000], "still_changing_in_the_last_cycle": "375 °C", "C left in broken ligands by its first dose": [0.0063, 0.012, 0.0069, 0, 0, 0, 0], "at_350_°C_where_the_cycles_give_no_growth": {"left_on_each_nm2": {"Al*": 8.3, "Ru(CO)2*": 3.1, "Ru(CO)*": 0.87, "Al(CH3CH(CH2)CH3)2*": 0.13}, "most_limiting_step": "None was confirmed. Making Ru(CO)* → Ru* + CO* ten times faster both ways raises the growth a few cycles later from 0.0091 to 0.048, the most of 2 tried that pile up no residue, but that gain fades. Over the last 20 of 200 more cycles the mean growth is 0.015 with that haste, and 0.012 without. No other step was followed so long."}}, "r²SCAN+rVV10": {"outcomes": {"50 °C": "no growth of RuAl, with solid C favoured", "75 to 300 °C": "no growth of RuAl, with solid C favoured; the co-reactant by itself, from the clean face, goes on depositing its own metal", "325 °C": "no growth of RuAl, with solid Al2O3 favoured; the co-reactant by itself, from the clean face, goes on depositing its own metal", "350 to 400 °C": "no growth of RuAl, with solid C favoured; the co-reactant by itself, from the clean face, goes on depositing its own metal", "425 °C": "no growth of RuAl, with solid Al2O3 favoured; the co-reactant by itself, from the clean face, goes on depositing its own metal", "450 °C": "the cycles deposit an excess of the co-reactant's metal, with solid Al2O3 favoured; the co-reactant by itself, from the clean face, goes on depositing its own metal", "475 to 550 °C": "unlimited growth, off the film's composition, with solid C favoured; the co-reactant by itself, from the clean face, goes on depositing its own metal", "575 °C": "unlimited growth, off the film's composition, with solid Al2O3 favoured; the co-reactant by itself, from the clean face, goes on depositing its own metal", "600 to 650 °C": "unlimited growth, off the film's composition, with solid C favoured; the co-reactant by itself, from the clean face, goes on depositing its own metal"}, "°C": [100, 150, 200, 250, 300, 350, 400], "Ru in a cycle": [0, 0, 0, 0, 0, 0, 0.0051], "Al in a cycle": [0, 0, 0, 0, 0, 0, 0], "Ru from the precursor alone, with no sink for its carbon": [0, 0, 0, 0, 0, 0, 0], "Ru from the precursor alone, if its residues can form solids, and its carbon graphite, with no barrier": [0, 0, 0, 0, 0, 0, 0], "atoms from Al(CH3CH(CH2)CH3)3 alone, in one dose after a long exposure of the clean face": [2.9, 95, 2000, 23000, 180000, 690000, 1400000], "C left in broken ligands by its first dose": [0, 0, 0, 0, 0, 0, 0], "at_400_°C_where_the_cycles_give_no_growth": {"left_on_each_nm2": {"Al*": 6.6, "Ru(CO)2*": 3.6, "Ru(CO)*": 0.16, "Al(CH3CH(CH2)CH3)2*": 0.079}, "most_limiting_step": "Ru(CO)2* → Ru(CO)* + CO*, in the dose and purge of Al(CH3CH(CH2)CH3)3. Its barrier on the bare face is 2.22 eV. Made ten times faster both ways, it raises the growth a few cycles later from 0.0052 to 0.015, the most of 3 tried that pile up no residue. Over the last 20 of 200 more cycles the mean growth is 0.041 with that haste, and 0.0053 without."}}, "optB88-vdW": {"outcomes": {"50 °C": "no growth of RuAl, with solid C favoured", "75 to 200 °C": "no growth of RuAl, with solid C favoured; the co-reactant by itself, from the clean face, goes on depositing its own metal", "225 to 350 °C": "no growth of RuAl, with solid Al2O3 favoured; the co-reactant by itself, from the clean face, goes on depositing its own metal", "375 °C": "the cycles deposit an excess of the co-reactant's metal, with solid Al2O3 favoured; the co-reactant by itself, from the clean face, goes on depositing its own metal", "400 °C": "unlimited growth, off the film's composition, with solid C favoured; the co-reactant by itself, from the clean face, goes on depositing its own metal", "425 to 550 °C": "unlimited growth, off the film's composition, with solid Al2O3 favoured; the co-reactant by itself, from the clean face, goes on depositing its own metal", "575 to 650 °C": "unlimited growth, off the film's composition, with solid C favoured; the co-reactant by itself, from the clean face, goes on depositing its own metal"}, "°C": [100, 150, 200, 250, 300, 350, 400], "Ru in a cycle": [0, 0, 0, 0, 0, 0.011, 0.21], "Al in a cycle": [0, 0, 0, 0, 0, 0.0053, 590000], "Ru from the precursor alone, with no sink for its carbon": [0, 0, 0, 0, 0, 0, 0.068], "Ru from the precursor alone, if its residues can form solids, and its carbon graphite, with no barrier": [0, 0, 0, 0, 0, 0, 0.068], "atoms from Al(CH3CH(CH2)CH3)3 alone, in one dose after a long exposure of the clean face": [11, 340, 5900, 59000, 410000, 2100000, 7200000], "C left in broken ligands by its first dose": [0.053, 0.11, 0.054, 0.024, 0.015, 0.0075, 0.006], "at_350_°C_where_the_cycles_give_no_growth": {"left_on_each_nm2": {"Al*": 9.2, "Ru(CO)2*": 2.9, "Ru(CO)*": 1.1, "Al(CH3CH(CH2)CH3)2*": 0.21}, "most_limiting_step": "None was confirmed. Making Ru(CO)* → Ru* + CO* ten times faster both ways raises the growth a few cycles later from 0.012 to 0.062, the most of 12 tried that pile up no residue, but that gain fades. Over the last 20 of 200 more cycles the mean growth is 0.02 with that haste, and 0.015 without. No other step was followed so long."}}, "RPBE": {"outcomes": {"50 to 475 °C": "no growth of RuAl, with solid C favoured", "500 to 650 °C": "unlimited growth, off the film's composition, with solid C favoured"}, "°C": [100, 150, 200, 250, 300, 350, 400], "Ru in a cycle": [0, 0, 0, 0, 0, 0, 0], "Al in a cycle": [0, 0, 0, 0, 0, 0, 0], "Ru from the precursor alone, with no sink for its carbon": [0, 0, 0, 0, 0, 0, 0], "Ru from the precursor alone, if its residues can form solids, and its carbon graphite, with no barrier": [0, 0, 0, 0, 0, 0, 0], "C left in broken ligands by its first dose": [0, 0, 0, 0, 0, 0, 0], "at_400_°C_where_the_cycles_give_no_growth": {"left_on_each_nm2": {"Ru(CO)2*": 3.3, "Ru(CO)*": 0.51}, "most_limiting_step": "Ru(CO)* → Ru* + CO*, in the dose and purge of Al(CH3CH(CH2)CH3)3. Its barrier on the bare face is 2.17 eV. Made ten times faster both ways, it raises the growth a few cycles later from 0.00072 to 0.0067, the most of 5 tried that pile up no residue. Over the last 20 of 200 more cycles the mean growth is 0.0055 with that haste, and 0.0017 without. It makes a bare adatom, which real growth may not need."}}, "rev-vdW-DF2, if every adsorbate crowds every other": {"50 to 75 °C": "no growth of RuAl, with solid C favoured", "100 to 225 °C": "no growth of RuAl, with solid C favoured; the co-reactant by itself, from the clean face, goes on depositing its own metal", "250 to 350 °C": "no growth of RuAl, with solid Al2O3 favoured; the co-reactant by itself, from the clean face, goes on depositing its own metal", "375 °C": "no growth of RuAl, with solid C favoured; the co-reactant by itself, from the clean face, goes on depositing its own metal", "400 to 550 °C": "unlimited growth, off the film's composition, with solid Al2O3 favoured; the co-reactant by itself, from the clean face, goes on depositing its own metal", "575 to 650 °C": "unlimited growth, off the film's composition, with solid C favoured; the co-reactant by itself, from the clean face, goes on depositing its own metal"}}, "one_simulated_cycle": {"about": "Cycle 70 of rev-vdW-DF2's simulation at 400 °C, on each nm². Only the largest amounts are given.", "doses": [{"dose": "Ru3(CO)12", "gases_given_off_less_taken_up": {"CO(g)": 0.46, "Ru(CO)4(g)": -0.17}, "left_after_its_purge": {"Al*": 8.5, "Ru(CO)2*": 2.8, "Ru(CO)*": 1.3}, "change_in_solids": {"Al(s)": -0.22, "RuAl6(s)": 0.037}}, {"dose": "Al(CH3CH(CH2)CH3)3", "gases_given_off_less_taken_up": {"CH3C(CH2)CH3(g)": 2400000, "H2(g)": 1200000, "Al(CH3CH(CH2)CH3)3(g)": -800000, "CH3CH(CH3)CH3(g)": 890, "CO(g)": 0.2, "H2O(g)": 0.026, "CH4(g)": 0.024}, "left_after_its_purge": {"Al*": 8.6, "Ru(CO)2*": 2.7, "Ru(CO)*": 1.3}, "change_in_solids": {"Al(s)": 800000, "RuAl6(s)": 0.063}}]}, "simulated_window_up_to_400_°C": {"rev-vdW-DF2": "none", "r²SCAN+rVV10": "none", "optB88-vdW": "none", "RPBE": "none", "agreement": "No functional has one.", "rev-vdW-DF2, if every adsorbate crowds every other": "none"}}